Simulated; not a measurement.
{"formula": "Pr6Mg23C", "space_group": "Fm-3m", "property": "orbital make-up of the electronic states", "method": {"name": "r²SCAN, with Löwdin's projections of the states", "program": "our DFT code", "known_error": "In our tests on 61 crystals, our DFT code and VASP agreed within 0.05 eV on a centre and 1 point on a share nine times in ten, but another choice of orbitals often changes a share by 10 to 60% of itself, and typically moves a centre by 0.1 eV, or by 0.3 for an early metal's d and 0.7 for a metal's p."}, "notes": ["Our DFT code projects the states on free atoms' orbitals, made orthogonal by Löwdin's method, and our own script averages over energy, so counts and shares are approximate.", "A shell's centre is the mean energy of the middle 80% of its filled states, over all its element's atoms, and its marks are the means around their 10% and 90% points. Its count includes its share of the bonds, so a formally empty shell has one too.", "Energies are from the Fermi level, and states are counted down to −17 eV. A shell may have gaps between its marks, so its centre is a mean and needn't be a level. Weight in a distant band can pull a mark far out, and the centre too.", "Densities of states are of both spins, and are converged to about 5%, except beside narrow peaks and in dips. Those at the Fermi level are averaged over about 0.1 eV, so beside a steep edge they take in its tail.", "The d shell of Pr is wide enough to take in part of the neighbours' states, so its weight in the filled states and at the Fermi level can be too high.", "The remaining notes are on the crystal's structure and ground state.", "Pr is calculated as trivalent, with its 4f electrons held in the core, so their moment and levels are left out. Its PAW file is pslibrary's, regenerated with an added f projector that was set by agreement with VASP."], "caution": "Some of these results are doubtful; see the notes after them.", "values": {"filled_shells": {"Pr 5d": {"electrons_per_atom": 2.7, "centre_eV": -1.23, "lower_mark_eV": -3.3, "upper_mark_eV": -0.2}, "C 2p": {"electrons_per_atom": 3.2, "centre_eV": -1.81, "lower_mark_eV": -2.4, "upper_mark_eV": -1.0}}, "states_at_the_fermi_level_per_eV_per_atom": 0.65, "mean_states_per_eV_per_atom_in_ranges_from_the_fermi_level": {"−1.5 to 0 eV": 0.57, "−0.3 to 0 eV": 0.57, "0 to 0.3 eV": 0.45, "0 to 1.5 eV": 0.49}, "shares_at_the_fermi_level_percent": {"Pr 5d": 52, "C 2p": 1, "the rest": 47}, "states_at_the_fermi_level_per_eV_per_atom_of_its_element": {"Pr 5d": 1.69, "C 2p": 0.15}}, "structure": {"cell": {"a": 14.433}, "sites": [["Pr", "24e", 0.3157, 0, 0], ["Mg", "4a", 0, 0, 0], ["Mg", "24d", 0, 0.25, 0.25], ["Mg", "32f", 0.1207, 0.1207, 0.1207], ["Mg", "32f", 0.328, 0.328, 0.328], ["C", "4b", 0.5, 0.5, 0.5]], "relaxed_in": "r²SCAN", "starting_structure": "a measured one from the Crystallography Open Database"}, "ground_state": {"method": "r²SCAN", "program": "our DFT code", "energy_above_hull_meV_per_atom": 0, "magnetic_order_without_4f_moments": "none"}, "notes_on_the_results": {"notes": ["Within 1.5 eV of the Fermi level the density of states, per eV and atom and averaged over about 0.1 eV, is highest (0.78) at −0.65 eV. It stays above half of that from −1.13 to +0.18 eV. Within 1.5 eV of the Fermi level it is lowest (0.35) at +0.25 eV.", "The rest of the states lies in shells that aren't named, such as most elements' outer s, or in no orbital, as between the atoms. At the Fermi level it is so large that the named shells are a poor description. Most metals' empty p shells aren't projected on, so their neighbours' counts and shares take in part of that weight."]}, "run_times": {"this_property": ["Our DFT code, r²SCAN single point with density of states (30 atoms, 5×5×5 k-mesh, 8×8×8 k-mesh for the density of states): 44 s on 16 vCPUs (AMD EPYC)."]}}